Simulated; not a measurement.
{"formula": "BaScO(AsO4)", "space_group": "C2/c", "property": "band gap under pressure", "method": {"name": "r²SCAN, from cells of slightly less and more volume with the shape and atoms relaxed, at 0 K", "program": "dft", "known_error": "In our tests of r²SCAN on nine mostly stiff crystals without moments, the gap's dE/d ln V was on average 1.0 eV from the measured one and its dE/dP 7 meV per GPa, though a soft crystal's error per GPa can be many times that."}, "notes": ["The remaining notes are on the crystal's structure and ground state.", "The gap in r²SCAN is typically 20 to 30% too narrow, by our tests."], "caution": "Some of these results are doubtful; see the notes after them.", "values": {"gap_slope_with_pressure_meV_per_GPa": 16.8, "gap_slope_with_log_volume_eV": -1.59, "least_direct_gap_slope_with_log_volume_eV": -1.28, "hydrostatic_bulk_modulus_GPa": 94.6}, "structure": {"cell": {"a": 7.164, "b": 9.616, "c": 7.427, "beta": 112.84}, "sites": [["Ba", "4e", 0, 0.33, 0.25], ["Sc", "4a", 0, 0, 0], ["As", "4e", 0, 0.6878, 0.25], ["O", "4e", 0, 0.0683, 0.25], ["O", "8f", 0.0953, 0.2106, 0.6187], ["O", "8f", 0.1783, 0.4164, 0.9112]], "relaxed_in": "r²SCAN", "starting_structure": "a calculated one from the Alexandria database"}, "ground_state": {"method": "r²SCAN", "program": "dft", "energy_above_hull_meV_per_atom": 62, "band_gap_eV": 3.62, "magnetic_order": "none"}, "notes_on_the_results": {"notes": ["With 2% less and more volume (steps of 0.02 in ln V), and the shape and atoms relaxed, the pressure changes by +1.98 and −1.81 GPa, which is a bulk modulus of 94.6 GPa. Each 1% of volume changes a by 0.44%, b by 0.21% and c by 0.36%, and the angles too.", "The r²SCAN gap changes by +28 meV when squeezed and by −35 meV when stretched, so dE/d ln V is −1.59 eV and dE/dP is 16.8 meV per GPa.", "The least direct gap changes by +26 meV when squeezed and by −26 meV when stretched, so its dE/d ln V is −1.28 eV and its dE/dP is 13.6 meV per GPa.", "In this method a strain lowers the structure's energy, so it is mechanically unstable, and these results are for it with its symmetry kept."]}, "run_times": {"this_property": ["r²SCAN relaxation in a fixed cell, 7 runs (16 atoms, 180 k-points): from 14 s (3 steps) to 21 s (4 steps) on 16 vCPUs (AMD EPYC), summing to 1.9 min.", "r²SCAN single point with band energies, 3 runs (16 atoms, 45 k-points): from 8 s (bands at 56 k-points) to 9 s (bands at 57 k-points) on 16 vCPUs (AMD EPYC), summing to 25 s.", "Together these used 38 vCPU-minutes."]}}